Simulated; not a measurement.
{"material": "amorphous Be₀.₉Ge₀.₁O₁.₁ on 4H-SiC", "family": "amorphous insulators on GaN and silicon carbide", "design": {"channel": "4H-SiC", "host": "Be", "guest": "Ge", "share": 0.1, "nitrogen": 0}, "what": "one cell of amorphous Be₀.₉Ge₀.₁O₁.₁", "formula": "Be62Ge7O76", "method": "Quenched from the melt with the learned potential PET-MAD, which also gave the vibrations, and relaxed with its cell in r²SCAN (our DFT code). The gap with vibrations is from one snapshot, so its difference from the gap at rest is noisy. A gap is at Γ. It passes over one filled level for every 20 anions, and up to as many empty ones that are spread over fewer than ten atoms. The optical permittivity is from r²SCAN in VASP.", "check_against_measurements": {"summary": "Barriers for holes were compared with 18 photoemission values from three groups, mostly of simple oxides on GaN. A change of insulator within one group's values was 0.63 eV off, against 1.03 eV for predicting no change, but among the metal oxides alone it was hardly better than predicting no change. Barriers for electrons failed the same check (1.6 eV off, no better than no change), and oxynitrides, the interface's own dipole and the other properties are unchecked.", "properties": {"barrier for holes": {"bar": "missed, with an error in a change of 0.63 eV, where 0.5 was allowed and predicting no change gives 1.03", "least_change_taken_as_resolved": "0.65 eV"}}, "failed": {"barrier for electrons": "an error in a change of 1.63 eV, against a bar of 0.50 and 1.60 for predicting no change"}}, "known_limit": "Against 12 measured cases on GaN and SiC, ten of this method's conduction edges were within about 0.8 eV, as often high as low. MgO's was about 3 eV too low, and that of an oxide of Al and Ti 1.5 eV too high. So a change in the barrier for electrons between insulators was no better than predicting none.", "caveats": ["By our own rule, a cell is partly crystallised if its cations' strongest Bragg peak is over half a perfect crystal's. Glassy ones have 0.15 to 0.4 of it, and some lie between.", "The hybrid's gaps of these glasses can miss those of real films by about 2 eV either way. Silica's is 9.9 eV against a measured 8.9 (Afanas'ev and Stesmans, 2000), and MgO's barriers on GaN are 2.3 eV for holes and 0.1 for electrons, against a measured 1.2 and 2.8 (Supardan and colleagues, 2019)."], "quench_ps": 14.4, "partly_crystallised": false, "density_g_cm3": 2.631, "optical_permittivity_zz": 2.599, "gap_ev": {"r2scan": 4.658, "hse06": 5.858, "dielectric_dependent_pbe0": 8.018, "dielectric_dependent_pbe0_with_vibrations": 7.585}, "cations": {"Be": {"anions_around": 3.468, "median_bond_angstrom": 1.595}, "Ge": {"anions_around": 4.143, "median_bond_angstrom": 1.748}}, "largest_force_left_ev_angstrom": 0.036, "structure_from_learned_potential": {"lattice_angstrom": [[11.344, 0.0, 0.0], [0.0, 11.344, 0.0], [0.0, 0.0, 11.344]], "sites_fractional": [["O", 0.4163, 0.4606, 0.0719], ["O", 0.849, 0.1289, 0.0848], ["O", 0.7788, 0.312, 0.2598], ["Be", 0.1426, 0.1645, 0.9218], ["O", 0.6114, 0.5544, 0.7057], ["O", 0.4343, 0.877, 0.9928], ["Be", 0.6932, 0.5688, 0.2996], ["Be", 0.9628, 0.642, 0.6162], ["O", 0.2792, 0.5903, 0.4791], ["Be", 0.3904, 0.2053, 0.8336], ["Be", 0.8924, 0.2606, 0.5763], ["Be", 0.768, 0.0554, 0.167], ["Be", 0.6722, 0.2542, 0.2098], ["Ge", 0.7475, 0.7493, 0.5016], ["Be", 0.4732, 0.8272, 0.1121], ["Be", 0.4283, 0.8427, 0.3321], ["Be", 0.2072, 0.7028, 0.483], ["O", 0.5577, 0.3167, 0.4096], ["Be", 0.93, 0.1751, 0.8078], ["Be", 0.347, 0.1675, 0.5983], ["O", 0.2842, 0.6306, 0.718], ["Be", 0.5643, 0.6816, 0.678], ["O", 0.9077, 0.6872, 0.3074], ["O", 0.4516, 0.0474, 0.8386], ["Be", 0.4797, 0.9964, 0.5358], ["Be", 0.1561, 0.303, 0.5531], ["Be", 0.0657, 0.4315, 0.1343], ["Be", 0.6004, 0.0522, 0.8539], ["O", 0.5965, 0.3105, 0.1116], ["Be", 0.9555, 0.7137, 0.8028], ["Be", 0.8709, 0.8636, 0.1077], ["O", 0.6541, 0.1468, 0.9354], ["O", 0.0157, 0.4165, 0.7908], ["O", 0.9024, 0.7359, 0.5245], ["O", 0.4648, 0.6934, 0.1251], ["Be", 0.935, 0.5527, 0.2819], ["Be", 0.8168, 0.9499, 0.8148], ["O", 0.2781, 0.5909, 0.1831], ["Be", 0.0028, 0.6705, 0.0559], ["O", 0.366, 0.2455, 0.7103], ["O", 0.9672, 0.6514, 0.9258], ["O", 0.1983, 0.9796, 0.4189], ["O", 0.2575, 0.8061, 0.575], ["O", 0.4685, 0.6851, 0.5728], ["O", 0.7751, 0.4141, 0.8016], ["O", 0.1644, 0.3911, 0.4202], ["Be", 0.0044, 0.8619, 0.6996], ["O", 0.1196, 0.7457, 0.0911], ["Be", 0.2714, 0.4725, 0.4116], ["O", 0.8043, 0.531, 0.2132], ["Be", 0.8398, 0.669, 0.9698], ["O", 0.4704, 0.6933, 0.3373], ["O", 0.341, 0.6475, 0.9391], ["Be", 0.4814, 0.1992, 0.4224], ["Be", 0.8427, 0.3437, 0.375], ["O", 0.0527, 0.9616, 0.6263], ["O", 0.3018, 0.8115, 0.2763], ["Be", 0.214, 0.7478, 0.7062], ["Be", 0.5377, 0.4288, 0.1334], ["O", 0.2951, 0.0372, 0.6494], ["O", 0.68, 0.7067, 0.2316], ["O", 0.2235, 0.9645, 0.012], ["O", 0.0153, 0.3001, 0.5436], ["Be", 0.3539, 0.6882, 0.2535], ["Be", 0.9789, 0.7351, 0.4074], ["O", 0.8488, 0.2259, 0.7018], ["Be", 0.7054, 0.8406, 0.2732], ["Be", 0.1836, 0.8593, 0.3358], ["O", 0.1869, 0.3694, 0.1405], ["Be", 0.4162, 0.8189, 0.5626], ["O", 0.6569, 0.1154, 0.221], ["O", 0.0322, 0.5349, 0.569], ["O", 0.1646, 0.1829, 0.2762], ["Be", 0.8146, 0.6721, 0.2032], ["O", 0.9525, 0.3623, 0.1175], ["O", 0.3008, 0.8556, 0.793], ["Be", 0.4949, 0.4132, 0.3376], ["Ge", 0.4032, 0.7743, 0.8741], ["O", 0.6783, 0.9576, 0.7956], ["Be", 0.2104, 0.2614, 0.3824], ["Be", 0.143, 0.2368, 0.1527], ["O", 0.4689, 0.2832, 0.919], ["Be", 0.1579, 0.0553, 0.3134], ["O", 0.3613, 0.4211, 0.3143], ["Be", 0.3783, 0.5996, 0.0671], ["O", 0.6728, 0.7702, 0.6362], ["O", 0.4436, 0.8974, 0.4512], ["O", 0.8769, 0.0602, 0.8799], ["O", 0.8701, 0.6256, 0.7202], ["Be", 0.544, 0.4378, 0.6595], ["O", 0.7257, 0.6281, 0.9214], ["O", 0.0718, 0.1892, 0.8096], ["O", 0.428, 0.1419, 0.3108], ["O", 0.1839, 0.3745, 0.671], ["Be", 0.8994, 0.3752, 0.8422], ["Ge", 0.3598, 0.0313, 0.9722], ["Be", 0.3816, 0.9676, 0.733], ["O", 0.7192, 0.8627, 0.4048], ["O", 0.8826, 0.2664, 0.9228], ["O", 0.5717, 0.5048, 0.2505], ["Ge", 0.1917, 0.9578, 0.5697], ["Be", 0.3263, 0.3768, 0.7104], ["Be", 0.5319, 0.6605, 0.4533], ["O", 0.4755, 0.1286, 0.5348], ["O", 0.113, 0.9452, 0.2408], ["Be", 0.8424, 0.4022, 0.1849], ["Be", 0.6037, 0.8668, 0.7211], ["Be", 0.3022, 0.5643, 0.8321], ["Be", 0.1538, 0.639, 0.1686], ["O", 0.4852, 0.9155, 0.6527], ["O", 0.6685, 0.6184, 0.4416], ["O", 0.0679, 0.1688, 0.0428], ["Be", 0.3567, 0.5821, 0.6018], ["Be", 0.7408, 0.3126, 0.7139], ["Be", 0.5494, 0.6536, 0.2266], ["Ge", 0.5097, 0.0632, 0.2152], ["O", 0.4145, 0.4588, 0.6288], ["O", 0.7914, 0.2903, 0.4867], ["Ge", 0.7444, 0.5642, 0.785], ["O", 0.1129, 0.7541, 0.3997], ["Be", 0.1007, 0.3125, 0.7658], ["O", 0.2495, 0.2126, 0.5033], ["Be", 0.7899, 0.1576, 0.9499], ["Be", 0.3971, 0.3911, 0.9469], ["O", 0.7751, 0.9212, 0.1801], ["Be", 0.0743, 0.465, 0.6756], ["Be", 0.9424, 0.2469, 0.0478], ["Ge", 0.1192, 0.8983, 0.0968], ["O", 0.534, 0.7547, 0.7985], ["O", 0.3189, 0.4353, 0.8478], ["Be", 0.6575, 0.3076, 0.5086], ["O", 0.5125, 0.9049, 0.2212], ["Be", 0.9464, 0.0589, 0.0081], ["O", 0.0408, 0.5638, 0.1616], ["Be", 0.5621, 0.231, 0.9991], ["O", 0.8697, 0.7295, 0.0907], ["Be", 0.0303, 0.4263, 0.4693], ["O", 0.2791, 0.1569, 0.9195], ["O", 0.9014, 0.8492, 0.7866], ["O", 0.6304, 0.3342, 0.6389], ["O", 0.0684, 0.7371, 0.7083], ["O", 0.4577, 0.0987, 0.0737], ["O", 0.9392, 0.4424, 0.3649], ["O", 0.9756, 0.9308, 0.0473], ["Be", 0.3011, 0.4428, 0.1863]]}, "structure_after_r2scan": {"lattice_angstrom": [[10.933, -0.272, 0.09], [-0.272, 11.41, -0.084], [0.09, -0.084, 11.561]], "sites_fractional": [["O", 0.4183, 0.4653, 0.0627], ["O", 0.842, 0.129, 0.0954], ["O", 0.7638, 0.2924, 0.2798], ["Be", 0.1417, 0.1684, 0.9236], ["O", 0.611, 0.5542, 0.7076], ["O", 0.4251, 0.8807, 0.9882], ["Be", 0.6779, 0.5652, 0.3047], ["Be", 0.9684, 0.6373, 0.6242], ["O", 0.2592, 0.6124, 0.4186], ["Be", 0.3973, 0.2181, 0.832], ["Be", 0.8852, 0.2271, 0.5877], ["Be", 0.7538, 0.0566, 0.1778], ["Be", 0.6313, 0.2572, 0.2448], ["Ge", 0.7499, 0.7409, 0.5057], ["Be", 0.4762, 0.8238, 0.0978], ["Be", 0.4343, 0.8375, 0.3332], ["Be", 0.218, 0.7429, 0.4403], ["O", 0.5274, 0.292, 0.3465], ["Be", 0.9249, 0.1739, 0.8222], ["Be", 0.364, 0.1787, 0.5963], ["O", 0.279, 0.6279, 0.7136], ["Be", 0.5683, 0.6823, 0.6786], ["O", 0.923, 0.6583, 0.3162], ["O", 0.452, 0.0489, 0.8342], ["Be", 0.5066, 0.0019, 0.5288], ["Be", 0.1591, 0.3032, 0.5455], ["Be", 0.0604, 0.4363, 0.1141], ["Be", 0.6002, 0.0517, 0.8583], ["O", 0.5974, 0.3147, 0.1162], ["Be", 0.9509, 0.7273, 0.7994], ["Be", 0.8692, 0.8612, 0.1214], ["O", 0.6486, 0.1432, 0.9462], ["O", 0.0236, 0.4138, 0.7998], ["O", 0.9042, 0.7163, 0.5277], ["O", 0.4946, 0.6947, 0.1012], ["Be", 0.8923, 0.5283, 0.3361], ["Be", 0.8203, 0.9538, 0.8216], ["O", 0.2893, 0.5988, 0.1795], ["Be", 0.0135, 0.6806, 0.0447], ["O", 0.3818, 0.2519, 0.7072], ["O", 0.9649, 0.6808, 0.9217], ["O", 0.196, 0.0043, 0.4152], ["O", 0.2662, 0.815, 0.5626], ["O", 0.4654, 0.6871, 0.5693], ["O", 0.7733, 0.4116, 0.8091], ["O", 0.154, 0.3887, 0.434], ["Be", 0.0085, 0.8673, 0.6944], ["O", 0.1326, 0.7617, 0.0911], ["Be", 0.2459, 0.4839, 0.3963], ["O", 0.7938, 0.5121, 0.2357], ["Be", 0.8371, 0.676, 0.9778], ["O", 0.4731, 0.6935, 0.3316], ["O", 0.3355, 0.6503, 0.9354], ["Be", 0.4401, 0.1959, 0.4113], ["Be", 0.8166, 0.3087, 0.3992], ["O", 0.0603, 0.969, 0.6272], ["O", 0.2936, 0.8021, 0.3225], ["Be", 0.2161, 0.7513, 0.6934], ["Be", 0.5391, 0.4318, 0.1268], ["O", 0.3127, 0.0461, 0.6319], ["O", 0.6902, 0.6974, 0.2409], ["O", 0.2035, 0.9693, 0.9681], ["O", 0.013, 0.2785, 0.5557], ["Be", 0.3271, 0.6672, 0.3047], ["Be", 0.9773, 0.7336, 0.4115], ["O", 0.8395, 0.2169, 0.7172], ["Be", 0.7183, 0.8305, 0.2815], ["Be", 0.1822, 0.8885, 0.3327], ["O", 0.183, 0.3755, 0.1231], ["Be", 0.4251, 0.8269, 0.5572], ["O", 0.6329, 0.1106, 0.2247], ["O", 0.0306, 0.5231, 0.5849], ["O", 0.1883, 0.2037, 0.2701], ["Be", 0.8291, 0.6532, 0.2119], ["O", 0.9437, 0.3596, 0.1341], ["O", 0.3024, 0.8545, 0.7774], ["Be", 0.4728, 0.4052, 0.3155], ["Ge", 0.3974, 0.7802, 0.8699], ["O", 0.6801, 0.9611, 0.7989], ["Be", 0.2391, 0.2934, 0.3646], ["Be", 0.1481, 0.2441, 0.1516], ["O", 0.4837, 0.2948, 0.9145], ["Be", 0.2371, 0.0832, 0.3054], ["O", 0.3316, 0.4135, 0.305], ["Be", 0.3909, 0.6069, 0.0613], ["O", 0.6767, 0.7724, 0.6365], ["O", 0.4713, 0.8992, 0.447], ["O", 0.878, 0.0582, 0.8972], ["O", 0.8681, 0.6283, 0.7267], ["Be", 0.5498, 0.4364, 0.6515], ["O", 0.7214, 0.6209, 0.9307], ["O", 0.0701, 0.1884, 0.8141], ["O", 0.3888, 0.0978, 0.3176], ["O", 0.1886, 0.3667, 0.6679], ["Be", 0.8997, 0.3738, 0.8529], ["Ge", 0.3517, 0.0389, 0.9615], ["Be", 0.3873, 0.9726, 0.7234], ["O", 0.7431, 0.8524, 0.4082], ["O", 0.8804, 0.2673, 0.9339], ["O", 0.5545, 0.5057, 0.2462], ["Ge", 0.1974, 0.9635, 0.5573], ["Be", 0.3322, 0.3786, 0.7057], ["Be", 0.5266, 0.6586, 0.4484], ["O", 0.518, 0.14, 0.5202], ["O", 0.1886, 0.9699, 0.2173], ["Be", 0.8274, 0.3831, 0.2036], ["Be", 0.6085, 0.8703, 0.7192], ["Be", 0.3007, 0.5657, 0.8299], ["Be", 0.1688, 0.6427, 0.1377], ["O", 0.4978, 0.9247, 0.6466], ["O", 0.6604, 0.6119, 0.445], ["O", 0.0669, 0.1713, 0.0465], ["Be", 0.3699, 0.5862, 0.6179], ["Be", 0.7375, 0.3098, 0.7222], ["Be", 0.5493, 0.658, 0.2172], ["Ge", 0.4854, 0.0498, 0.2107], ["O", 0.4169, 0.4623, 0.6171], ["O", 0.7752, 0.2287, 0.5006], ["Ge", 0.7428, 0.5601, 0.7946], ["O", 0.0957, 0.7995, 0.4049], ["Be", 0.0999, 0.3066, 0.7628], ["O", 0.3042, 0.2354, 0.4808], ["Be", 0.7873, 0.1521, 0.965], ["Be", 0.4058, 0.3988, 0.9395], ["O", 0.7677, 0.9206, 0.1881], ["Be", 0.0828, 0.4632, 0.6863], ["Be", 0.9358, 0.2477, 0.0595], ["Ge", 0.1325, 0.9125, 0.0906], ["O", 0.5317, 0.7583, 0.7924], ["O", 0.3299, 0.4396, 0.8387], ["Be", 0.6372, 0.2296, 0.5437], ["O", 0.4915, 0.8959, 0.2115], ["Be", 0.9486, 0.0623, 0.0255], ["O", 0.0587, 0.5668, 0.1032], ["Be", 0.5718, 0.2446, 0.0001], ["O", 0.8747, 0.7258, 0.1029], ["Be", 0.0139, 0.4114, 0.4941], ["O", 0.2831, 0.1709, 0.9146], ["O", 0.9027, 0.8582, 0.7814], ["O", 0.6287, 0.3271, 0.6412], ["O", 0.0683, 0.7422, 0.6998], ["O", 0.4282, 0.1002, 0.0812], ["O", 0.9058, 0.4223, 0.4089], ["O", 0.9771, 0.939, 0.073], ["Be", 0.2952, 0.451, 0.1701]]}, "run_times": ["r²SCAN and HSE06 on the channel's crystal in our DFT code (8 atoms): 8 s on 16 vCPUs (Intel Xeon).", "melt, quench and vibrations of the glass with PET-MAD, 6 runs (145 atoms): 3,187 to 4,800 s each on 4 vCPUs (AMD EPYC).", "r²SCAN relaxation of the glass in our DFT code, 6 runs (145 atoms): 124 to 585 s each on 16 vCPUs (AMD EPYC, Intel Xeon).", "levels of the glass in our DFT code, once with HSE06 and twice with dielectric-dependent PBE0, 6 runs (145 atoms): 192 to 377 s each on 16 vCPUs (AMD EPYC, Intel Xeon).", "melt and quench of the insulator on the channel with PET-MAD, 10 runs (314 atoms): 1,521 to 2,587 s each on 16 vCPUs (AMD EPYC).", "r²SCAN relaxation of the stack in our DFT code, 10 runs (410 atoms): 165 to 643 s each on 16 vCPUs (AMD EPYC, Intel Xeon)."]}